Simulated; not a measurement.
{"formula": "MoSe2", "space_group": "P6_3/mmc", "property": "a dopant's or impurity's charge states, levels and formation energy", "of": {"defect": "Ti on Mo's site"}, "series": ["Guests on Mo's site in MoSe2 (P6_3/mmc)", "Ti on Mo's site in different crystals"], "results": {"r²SCAN+rVV10": {"method": {"name": "r²SCAN+rVV10 supercell at one k-point, searched from several starting structures in PBEsol, corrected for its size, and set against HSE06's band edges, with the energies of the states that are stable or nearly so from a larger supercell of 114 atoms at four k-points", "program": "VASP 6.6.1 for the supercells and the alignment of the band edges, and our DFT code for the host's permittivities, gap in HSE06 and competing phases, with our own scripts for the search, the relaxations and the size correction", "known_error": "As it's run here, against 45 measured levels of 3d metals on a site (19 in Si or Ge), this method was 0.21 eV off on average, or 17% of the gap (101% at worst), and mostly too high, where guessing mid-gap is 24% off. Any that it didn't find in the gap (8) count as at its edge. That missed our pass mark, since it often mistook the change from one guest to another. As it's run here, 30 levels of 3d metals were 0.19 eV from measured ones on average, or 22% of their mean depth, and mostly too high. Any that it didn't find in the gap (1) count as at its edge. The tests of the method as it's run here weren't blind: the calculation, and our rules for which values count, were refined after results on those cases had been seen, though nothing was fitted to them. With earlier builds and no larger supercell, a blind test passed our mark on 28 levels of Ti to Cu, nearly all in tetrahedral semiconductors, whose depths were 0.18 eV from measured ones on average (21% of the mean depth), though both in gaps of over 3.5 eV were 0.8 eV too high. Formation energies were checked only for 8 interstitial 3d metals in Si, and were 0.43 eV (16%) from measured ones on average, and mostly too low.", "formation_energies": "They are VASP's, all lowered by 0.02 eV, which is our DFT code's difference from it on single points at a charge of −2, each with its own elements. That is because VASP's PAW files here are lighter."}, "values": {"host_band_gap_in_HSE06_eV": 1.39, "stable_charges": [0, -1, -2], "transition_levels": [{"charges": "0/-1", "above_valence_band_eV": 0.31, "below_conduction_band_eV": 1.09}, {"charges": "-1/-2", "above_valence_band_eV": 0.65, "below_conduction_band_eV": 0.74}], "formation_energy_with_fermi_level_at_valence_band_top_eV": {"+1": 1.4, "0": 1.09, "-1": 1.4, "-2": 2.06}, "formation_energy_with_fermi_level_in_mid_gap_eV": 0.66, "growth_for_these_energies": {"favours_the_defect": "most", "chemical_potentials_from_elements_at_0_K_eV": {"Ti": -3.93, "Mo": -2.27}, "in_equilibrium_with": ["solid TiSe₂ from the Materials Project"]}, "unpaired_electrons": {"0": null, "-1": 1, "-2": 0}, "capture_of_a_carrier": {"check_of_the_relaxation_energy": {"method": "r²SCAN+rVV10 in VASP, on its own structures, corrected for each cell's size", "in_the_first_supercell_at_one_k_point_eV": 0.02, "in_114_atoms_with_four_k_points_eV": 0.01}, "charge_before": -1, "captures": "electron", "zero_phonon_line_eV": 0.74, "relaxation_energy_eV": 0.02, "mean_phonon_energy_meV": null, "huang_rhys_factor": null, "classical_barrier_to_nonradiative_capture_eV": null, "emission_peak_if_radiative_eV": 0.72, "emission_width_at_300_K_eV": 0.07}}, "bader_charges": {"method": "Bader's partition of r²SCAN+rVV10's density in our DFT code, on VASP's structures and spins, in units of e. They are usually much smaller than formal charges.", "by_the_cell's_charge": {"0": {"guest": 1.57, "atom_that_it_replaces": 1.07, "nearest_neighbours": [{"element": "Se", "count": 6, "mean_charge": -0.64, "in_the_perfect_crystal": -0.53}]}, "−1": {"guest": 1.55, "atom_that_it_replaces": 1.07, "nearest_neighbours": [{"element": "Se", "count": 6, "mean_charge": -0.67, "in_the_perfect_crystal": -0.53}]}, "−2": {"guest": 1.54, "atom_that_it_replaces": 1.07, "nearest_neighbours": [{"element": "Se", "count": 6, "mean_charge": -0.7, "in_the_perfect_crystal": -0.53}]}}}, "second_code": {"method": "Our DFT code repeated the stable states in r²SCAN+rVV10 as single points on VASP's structures and spins, with its own PAW files and its own energies of the elements. It then searched each for a lower electronic state, with the spin free and the atoms held. The structures, the band edges, any change in a larger supercell and any hydrogen-like estimate are taken from the first calculation, so those aren't checked.", "levels_above_valence_band": {"(0/−1)": {"VASP_eV": 0.31, "dft_eV": 0.31, "difference_as_percent_of_the_gap": 0.1}, "(−1/−2)": {"VASP_eV": 0.65, "dft_eV": 0.66, "difference_as_percent_of_the_gap": 0.3}}, "formation_energy_from_the_elements_in_mid_gap": {"VASP_eV": -0.98, "dft_eV": -1.0, "difference_as_percent": -2.0}, "search_by_charge": {"0": "It found no state more than 0.05 eV lower.", "−1": "It found no state more than 0.05 eV lower.", "−2": "It found no state more than 0.05 eV lower."}}, "g0w0": {"method": "Our DFT code ran G₀W₀ from r²SCAN, without spin–orbit coupling, on the host's own cell, with a k-mesh of 5×5×2, and on the defect's closed shells, with the supercell's 54 sites and one k-point. A closed shell's quasiparticle gives the level with the atoms held, and our own code corrects that for the cell's size, taking its charge as a point. It also adds the change that treating the layers as dielectric slabs makes to r²SCAN+rVV10's level in that cell. VASP's energy of the relaxation that follows is added where an electron leaves, and subtracted where one arrives. A level that takes several electrons at once is the mean of its steps. These levels weren't converged in the cell's size or checked against measurements, and a d or f level can depend strongly on the functional from which G₀W₀ starts.", "host's_gap_eV": 1.3, "levels": {"(0/−1)": {"r²SCAN+rVV10's_level_as_percent_of_HSE06's_gap": 22, "G₀W₀'s_level_above_its_valence_band_eV": 0.25, "as_percent_of_its_gap": 20, "steps": [{"from_charge": 0, "to_charge": -1, "G₀W₀'s_level_with_the_atoms_held_eV": 0.24, "r²SCAN+rVV10's_relaxation_energy_eV": 0.01, "change_in_a_larger_supercell_eV": 0.02}]}, "(−1/−2)": {"r²SCAN+rVV10's_level_as_percent_of_HSE06's_gap": 47, "G₀W₀'s_level_above_its_valence_band_eV": 0.62, "as_percent_of_its_gap": 48, "steps": [{"from_charge": -2, "to_charge": -1, "G₀W₀'s_level_with_the_atoms_held_eV": 0.62, "r²SCAN+rVV10's_relaxation_energy_eV": 0.01, "change_in_a_larger_supercell_eV": -0.01}]}}}}, "HSE06": {"method": {"name": "HSE06 supercell at one k-point, with the atoms relaxed from where r²SCAN+rVV10 left them after a search in PBEsol, and corrected for its size, with r²SCAN+rVV10's changes of energy in a larger supercell of 114 atoms at four k-points", "program": "Our DFT code, after the semilocal runs in VASP 6.6.1, with our own scripts for the search, the relaxations and the size correction", "known_error": "As it's run here, against 45 measured levels of 3d metals on a site (19 in Si or Ge), this method was 0.18 eV off on average, or 16% of the gap (101% at worst), where guessing mid-gap is 24% off. Any that it didn't find in the gap (7) count as at its edge. That missed our pass mark, since it often mistook the change from one guest to another. As it's run here, 30 levels of 3d metals were 0.18 eV from measured ones on average, or 21% of their mean depth. Any that it didn't find in the gap (5) count as at its edge. The tests of the method as it's run here weren't blind: the calculation, and our rules for which values count, were refined after results on those cases had been seen, though nothing was fitted to them."}, "values": {"host_band_gap_eV": 1.41, "stable_charges": [0, -1, -2], "transition_levels": [{"charges": "0/-1", "above_valence_band_eV": 0.2, "below_conduction_band_eV": 1.21}, {"charges": "-1/-2", "above_valence_band_eV": 0.54, "below_conduction_band_eV": 0.87}], "capture_of_a_carrier": {"check_of_the_relaxation_energy": {"method": "r²SCAN+rVV10 in VASP, on its own structures, corrected for each cell's size", "in_the_first_supercell_at_one_k_point_eV": 0.02, "in_114_atoms_with_four_k_points_eV": 0.01}, "charge_before": -1, "captures": "electron", "zero_phonon_line_eV": 0.87, "relaxation_energy_eV": 0.02, "mean_phonon_energy_meV": null, "huang_rhys_factor": null, "classical_barrier_to_nonradiative_capture_eV": null, "emission_peak_if_radiative_eV": 0.85, "emission_width_at_300_K_eV": 0.07}}}, "DD-RSH-CAM": {"method": {"name": "DD-RSH-CAM supercell at one k-point, with the atoms relaxed from where r²SCAN+rVV10 left them after a search in PBEsol, and also from where the other hybrid did, and corrected for its size, with r²SCAN+rVV10's changes of energy in a larger supercell of 114 atoms at four k-points", "program": "Our DFT code, after the semilocal runs in VASP 6.6.1, with our own scripts for the search, the relaxations and the size correction", "known_error": "As it's run here, against 42 measured levels of 3d metals on a site (19 in Si or Ge), this method was 0.23 eV off on average, or 19% of the gap (89% at worst), where guessing mid-gap is 24% off. Any that it didn't find in the gap (7) count as at its edge. That missed our pass mark, since it often mistook the change from one guest to another. It gave no value for 3 more. As it's run here, 27 levels of 3d metals were 0.44 eV from measured ones on average, or 51% of their mean depth. We count that as a miss. Any that it didn't find in the gap (7) count as at its edge. It gave no value for 3 more, which may be the harder ones. The tests of the method as it's run here weren't blind: the calculation, and our rules for which values count, were refined after results on those cases had been seen, though nothing was fitted to them."}, "values": {"host_band_gap_eV": 1.38, "stable_charges": [0, -1, -2], "transition_levels": [{"charges": "0/-1", "above_valence_band_eV": 0.2, "below_conduction_band_eV": 1.18}, {"charges": "-1/-2", "above_valence_band_eV": 0.57, "below_conduction_band_eV": 0.82}], "capture_of_a_carrier": {"check_of_the_relaxation_energy": {"method": "r²SCAN+rVV10 in VASP, on its own structures, corrected for each cell's size", "in_the_first_supercell_at_one_k_point_eV": 0.02, "in_114_atoms_with_four_k_points_eV": 0.01}, "charge_before": -1, "captures": "electron", "zero_phonon_line_eV": 0.82, "relaxation_energy_eV": 0.02, "mean_phonon_energy_meV": null, "huang_rhys_factor": null, "classical_barrier_to_nonradiative_capture_eV": null, "emission_peak_if_radiative_eV": 0.8, "emission_width_at_300_K_eV": 0.07}}}}, "agreement": "The functionals r²SCAN+rVV10, HSE06 and DD-RSH-CAM agree that this defect can turn negative (an acceptor level), and that it is stable at a charge of 0, −1 and −2. A level counts here however deep it is, and needn't dope the crystal. Of the levels that can be compared, (−1/−2) differs most: r²SCAN+rVV10, HSE06 and DD-RSH-CAM put it 47%, 38% and 41% of the way up their gaps, and differ by 9% of the gap. These results aren't independent: the hybrids start from r²SCAN+rVV10's structures and spins, or from each other's, and try no other charge, and r²SCAN+rVV10 takes HSE06's band edges. At a charge of 0 their spins differ, with a net moment of 0 μB in r²SCAN+rVV10, 2 μB in HSE06 and 0 μB in DD-RSH-CAM.", "formation_energy_from_the_elements_in_mid_gap": {"about": "The guest comes from its element at 0 K, and any atom that it replaces returns to its own, so no compound limits their chemical potentials. The Fermi level is in the middle of HSE06's gap, and each method has its own lowest charge there. The elements have r²SCAN's structures and magnetic orders in each method, but for weak moments and moves worth under 0.05 eV, and any change that r²SCAN found in a larger supercell is added in each. Unless it's noted otherwise, the r²SCAN and rev-vdW-DF2 values are VASP's, shifted by our DFT code's difference from it on single points in r²SCAN. The HSE06 value comes from the same code and supercells as its levels, with no dispersion forces. The rev-vdW-DF2 value comes from single points in VASP on r²SCAN's structures and spins, at each charge within 0.5 eV of the lowest in r²SCAN. HSE06's and rev-vdW-DF2's formation energies haven't been checked against measurements. HSE06's value rests on elemental Mo and Ti, and a hybrid is poorly suited to a metal with partly filled d bands.", "r²SCAN+rVV10": {"program": "VASP, shifted towards our DFT code", "charge": -2, "energy_eV": -1.0}, "HSE06": {"program": "our DFT code", "charge": -2, "energy_eV": -1.14, "by_charge_with_fermi_level_at_valence_band_top_eV": {"0": -0.48, "−1": -0.28, "−2": 0.27}}, "rev-vdW-DF2": {"program": "VASP, shifted towards our DFT code", "charge": -2, "energy_eV": -0.87}, "agreement": {"on_the_sign": "they agree", "spread_eV": 0.27, "spread_as_percent_of_the_mean_size": 27}}, "explaining_quantities": {"about": "These are for the first supercell, and the charges that came out stable, except those whose energy is only an estimate. Each functional relaxes from the last one's structure, and stops once it's predicted to gain under 8 meV more (16 in r²SCAN, after its first step), so distances may be a few hundredths of an Å off its own minimum, or still the last one's. One k-point can split bonds that should be equal, by as much as 6% for a soft centre in a narrow gap, and so a splitting of that size doesn't show a real distortion. A guest's move off its site may be false too. Orbitals are Kohn–Sham ones at the supercell's one k-point, which misses the band edges, and count from that functional's own valence-band top with no correction for the cell's charge, so they aren't transition levels. The nearest atoms needn't all be bonded.", "host_band_edges_on_r²SCAN+rVV10's_structure_with_the_mean_potentials_aligned": {"r²SCAN+rVV10": {"valence_band_top_eV": 0.0, "conduction_band_bottom_eV": 0.98}, "HSE06": {"valence_band_top_eV": -0.24, "conduction_band_bottom_eV": 1.15}}, "host_static_permittivity_in_r²SCAN_principal_values": [6.8, 16.4, 16.4], "r²SCAN+rVV10": {"moments_and_shares": "within VASP's atomic spheres", "nearest_atoms_of_the_replaced_atom_Å": {"Se": [2.52, 2.52, 2.53, 2.53, 2.53, 2.53]}, "by_charge": {"0": {"is_settled": false, "no_atom_moved_in_this_functional": true, "nearest_atoms_Å": {"Se": [2.51, 2.51, 2.54, 2.54, 2.54, 2.54]}, "guest_off_its_site_Å": 0.01, "largest_move_of_a_host_atom_Å": 0.04, "the_cell's_moment_μB": 0, "highest_filled_orbital": {"eV": -0.17, "percent_on_the_guest": 11}, "lowest_empty_orbital": {"eV": 0.05, "percent_on_the_guest": 11}}, "-1": {"no_atom_moved_in_this_functional": true, "nearest_atoms_Å": {"Se": [2.52, 2.52, 2.53, 2.54, 2.54, 2.54]}, "guest_off_its_site_Å": 0.01, "largest_move_of_a_host_atom_Å": 0.03, "the_cell's_moment_μB": 1, "moment_on_the_guest_μB": 0.12, "highest_filled_orbital": {"eV": 0.11, "percent_on_the_guest": 12}, "lowest_empty_orbital": {"eV": 0.32, "percent_on_the_guest": 12}}, "-2": {"no_atom_moved_in_this_functional": true, "nearest_atoms_Å": {"Se": [2.52, 2.52, 2.53, 2.53, 2.54, 2.54]}, "guest_off_its_site_Å": 0.0, "largest_move_of_a_host_atom_Å": 0.03, "the_cell's_moment_μB": 0, "highest_filled_orbital": {"eV": 0.45, "percent_on_the_guest": 13}, "lowest_empty_orbital": {"eV": 1.23, "percent_on_the_guest": 0}}}}, "HSE06": {"moments_and_shares": "Hirshfeld's and Voronoi's, in our DFT code", "nearest_atoms_of_the_replaced_atom_Å": {"Se": [2.51, 2.51, 2.51, 2.51, 2.52, 2.52]}, "by_charge": {"0": {"nearest_atoms_Å": {"Se": [2.52, 2.52, 2.52, 2.52, 2.52, 2.52]}, "guest_off_its_site_Å": 0.02, "largest_move_of_a_host_atom_Å": 0.06, "the_cell's_moment_μB": 2, "moment_on_the_guest_μB": 0.22, "highest_filled_orbital": {"eV": -0.24, "percent_on_the_guest": 5}, "lowest_empty_orbital": {"eV": 0.34, "percent_on_the_guest": 10}}, "-1": {"no_atom_moved_in_this_functional": true, "nearest_atoms_Å": {"Se": [2.5, 2.5, 2.52, 2.52, 2.53, 2.53]}, "guest_off_its_site_Å": 0.01, "largest_move_of_a_host_atom_Å": 0.03, "the_cell's_moment_μB": 1, "moment_on_the_guest_μB": 0.11, "highest_filled_orbital": {"eV": 0.08, "percent_on_the_guest": 10}, "lowest_empty_orbital": {"eV": 0.68, "percent_on_the_guest": 11}}, "-2": {"no_atom_moved_in_this_functional": true, "nearest_atoms_Å": {"Se": [2.51, 2.51, 2.52, 2.52, 2.52, 2.52]}, "guest_off_its_site_Å": 0.0, "largest_move_of_a_host_atom_Å": 0.03, "the_cell's_moment_μB": 0, "highest_filled_orbital": {"eV": 0.47, "percent_on_the_guest": 11}, "lowest_empty_orbital": {"eV": 1.59, "percent_on_the_guest": 0}}}}, "DD-RSH-CAM": {"moments_and_shares": "Hirshfeld's and Voronoi's, in our DFT code", "nearest_atoms_of_the_replaced_atom_Å": {"Se": [2.51, 2.51, 2.52, 2.52, 2.52, 2.52]}, "by_charge": {"0": {"no_atom_moved_in_this_functional": true, "nearest_atoms_Å": {"Se": [2.5, 2.5, 2.52, 2.52, 2.52, 2.53]}, "guest_off_its_site_Å": 0.01, "largest_move_of_a_host_atom_Å": 0.04, "the_cell's_moment_μB": 0, "highest_filled_orbital": {"eV": -0.22, "percent_on_the_guest": 9}, "lowest_empty_orbital": {"eV": 0.35, "percent_on_the_guest": 9}}, "-1": {"no_atom_moved_in_this_functional": true, "nearest_atoms_Å": {"Se": [2.5, 2.5, 2.52, 2.52, 2.53, 2.53]}, "guest_off_its_site_Å": 0.01, "largest_move_of_a_host_atom_Å": 0.03, "the_cell's_moment_μB": 1, "moment_on_the_guest_μB": 0.09, "highest_filled_orbital": {"eV": 0.09, "percent_on_the_guest": 10}, "lowest_empty_orbital": {"eV": 0.7, "percent_on_the_guest": 10}}, "-2": {"no_atom_moved_in_this_functional": true, "nearest_atoms_Å": {"Se": [2.51, 2.51, 2.52, 2.52, 2.52, 2.52]}, "guest_off_its_site_Å": 0.0, "largest_move_of_a_host_atom_Å": 0.03, "the_cell's_moment_μB": 0, "highest_filled_orbital": {"eV": 0.46, "percent_on_the_guest": 11}, "lowest_empty_orbital": {"eV": 1.59, "percent_on_the_guest": 0}}}}}, "structure": {"host": {"relaxed_in": "r²SCAN+rVV10", "relaxed_by": "our DFT code", "cell": {"a": 3.305, "c": 13.093}, "sites": [["Mo", "2c", "1/3", "2/3", 0.25], ["Se", "4f", "1/3", "2/3", 0.6234]], "starting_structure": "a calculated one from the Materials Project"}, "defect_in_r²SCAN+rVV10": {"supercell_vectors_Å": [[9.916, 0.0, 0.0], [4.958, 8.588, 0.0], [0.0, 0.0, 13.093]], "the_16_nearest_atoms_from_the_guest_by_charge_Å": {"0, not settled": [["Se", -1.65, -0.95, 1.64], ["Se", -1.65, -0.95, -1.64], ["Se", 1.68, -0.96, 1.64], ["Se", 1.68, -0.96, -1.64], ["Se", 0.01, 1.94, 1.64], ["Se", 0.01, 1.94, -1.64], ["Mo", -3.31, 0.0, 0.0], ["Mo", -1.66, -2.87, 0.0], ["Mo", 3.33, 0.0, 0.0], ["Mo", 1.69, -2.87, 0.0], ["Mo", 1.66, 2.89, 0.0], ["Mo", -1.64, 2.9, 0.0], ["Se", 0.02, -3.8, 1.64], ["Se", 0.02, -3.8, -1.64], ["Se", -3.28, 1.92, 1.65], ["Se", -3.28, 1.92, -1.65]], "-1": [["Se", -1.65, -0.95, 1.65], ["Se", -1.65, -0.95, -1.65], ["Se", 1.68, -0.95, -1.64], ["Se", 1.68, -0.95, 1.64], ["Se", 0.01, 1.94, 1.64], ["Se", 0.01, 1.94, -1.64], ["Mo", -1.66, -2.87, 0.0], ["Mo", -3.32, 0.0, 0.0], ["Mo", 1.69, -2.87, 0.0], ["Mo", 3.34, 0.0, 0.0], ["Mo", -1.65, 2.9, 0.0], ["Mo", 1.66, 2.9, 0.0], ["Se", 0.02, -3.8, 1.65], ["Se", 0.02, -3.8, -1.65], ["Se", -3.29, 1.92, 1.65], ["Se", -3.29, 1.92, -1.65]], "-2": [["Se", -1.65, -0.95, 1.65], ["Se", -1.65, -0.95, -1.65], ["Se", 1.67, -0.95, -1.65], ["Se", 1.67, -0.95, 1.65], ["Se", 0.01, 1.92, 1.65], ["Se", 0.01, 1.93, -1.65], ["Mo", 1.67, -2.87, 0.0], ["Mo", -1.65, 2.89, 0.0], ["Mo", -1.67, -2.88, 0.0], ["Mo", -3.33, 0.0, 0.0], ["Mo", 3.34, -0.01, 0.0], ["Mo", 1.65, 2.9, 0.0], ["Se", 0.01, -3.8, -1.65], ["Se", 0.01, -3.8, 1.65], ["Se", -3.29, 1.92, 1.65], ["Se", -3.29, 1.92, -1.65]]}}}, "notes": {"on all the methods": ["Charges from +2 to −2 were calculated, in a supercell of 54 atoms whose images lie 9.9 Å apart. There, at one mean-value k-point, away from Γ, VASP relaxed 35 defect structures with PBEsol, and then, with r²SCAN+rVV10, the best at each charge that the defect held. A relaxation stops, often at its first step in the second functional, once it is predicted to gain under 4 meV more in the first or 8 meV in the second (16 after its first step), and that gain is counted. One that runs out of steps may have up to 50 meV left. The size correction (after Kumagai and Oba) uses a static permittivity of 6.8 to 16.4 by axis. That correction takes the crystal as uniform, and served for the search's comparisons of sites, structures and spins in PBEsol and r²SCAN+rVV10, and for relaxation energies. For the formation energies and levels it was then replaced, in each functional and supercell, by a like correction for a Gaussian charge in a stack of dielectric slabs, one for each layer, with 0.6 Å of vacuum between them and the same overall permittivities. That includes a dipole across the nearest gap between layers, whose size was matched to the far atoms' potentials. None of the tests against measurements used the slabs. Of the structures in PBEsol, 16 began from random distortions, at charges of +1, 0, −1 and −2. Where PBEsol left other forms near the best there, the lowest few were relaxed in r²SCAN+rVV10 too. That stage found no clearly lower state that is counted.", "An electron that might trap itself beside it wasn't sought.", "Only the nearest neighbours are listed, so longer bonds may be left out.", "Every value leaves out spin–orbit coupling, which in r²SCAN+rVV10 hardly changes the host's gap.", "The host was relaxed with its symmetry kept. On a coarser k-mesh that both codes took, VASP's gap with the supercell's PAW files differs from our DFT code's in HSE06 by −0.001 eV (−0.1%), and in DD-RSH-CAM by +0.014 eV (+1.0%).", "DD-RSH-CAM's share of exact exchange comes from the electronic permittivity in r²SCAN, and wasn't made self-consistent. Fitted to the screening in the random-phase approximation on r²SCAN's bands, its inverse range is 1.35 Å⁻¹.", "The search can still miss a lower structure. In 91 settled defects of a random sample, twelve further random starting structures at each charge that they held lowered the least energy at some Fermi level by over 0.1 eV in 11, in r²SCAN's first supercell. The median of those falls was 0.4 eV (17% of the gap), and the largest 1.9 eV. Counting unstable charges too, 27 of 424 states fell by over 0.1 eV. This record's values include no such further random structures.", "To scale any error here, 0.1 eV is 7.2% of this crystal's gap in HSE06. The tests and other runs of ours that the methods' notes cite mostly used earlier builds of the programs."], "on r²SCAN+rVV10": ["Aligned by the mean electrostatic potential, HSE06's valence-band top lies 0.24 eV below r²SCAN+rVV10's, and its conduction-band bottom 0.18 eV above r²SCAN+rVV10's, whose gap is 0.98 eV with the supercell's settings. Unless it is said below, a deep level stays put while those edges move, so its depth changes by that edge's shift.", "With r²SCAN+rVV10, VASP also relaxed the states that are stable or nearly so in a larger supercell, of 114 atoms whose images lie 14.4 Å apart, and corrected them likewise. That changed their energies by −0.01 eV at +1, −0.05 eV at 0, −0.02 eV at −1 and −0.03 eV at −2. In that cell they and the perfect crystal were last relaxed with four k-points in place of one, which by itself changed their energies by up to 0.01 eV, except that a state with a trapped or a widely spread carrier kept one, and takes that change from a state without it. The results include those changes, while the structures and the relaxation that follows a capture are the first cell's. Any other charge takes the change of the nearest one that was repeated. Counting from the valence-band top, the first cell alone gave (0/−1) at 0.29 eV; (−1/−2) at 0.66 eV.", "No positive state was found to be stable in the gap (though the crossing (+1/0) lies only 0.31 eV inside the valence band).", "At a charge of 0, it has 6 Se at 2.51 to 2.54 Å, where Mo had 6 Se at 2.53 Å. At a charge of −1, with one unpaired electron and 85% of the atoms' spin on six Mo and one Ti, it has 6 Se at 2.52 to 2.54 Å, where Mo had 6 Se at 2.53 Å. At a charge of −2, it has 6 Se at 2.53 Å, where Mo had 6 Se at 2.53 Å.", "At a charge of −1 the defect can capture an electron from the conduction-band bottom, which frees 0.74 eV. The atoms then move, by 0.4 amu^½ Å in mass-weighted distance, and give 0.02 eV to phonons, so the emission peaks at 0.72 eV. They relax too little within the cell for the phonons' energy to be told from noise, but by a classical estimate the band is 0.07 eV wide at half its height at 300 K. As it came, that energy is 30 meV, for a Huang–Rhys factor of 0.6, which is only for information. The two states' parabolas cross 7.6 eV up, which is the classical barrier to capture without light. Any error in HSE06's gap passes into these energies. This isn't the light of a transition within Ti's own d or f shells, which wasn't calculated. With so little relaxation the barrier can't be told from noise either. In our tests of an earlier version of this method in GaN, emission peaks were 0.15 to 0.9 eV too low, or 4 to 26% of its gap.", "Each layer's mean position in its plane was held, since in a supercell one defect can make whole layers slide, as it couldn't in a large crystal. Where Ti has a partly filled d or f shell, its levels are less sure, since r²SCAN misplaces such a shell. The spin isn't settled, since in the first supercell, with two unpaired electrons the charge of 0 lies only about 0.03 eV higher than with none. No sure result came of the search for a distortion that traps a hole at a charge of 0, so a lower state at a charge of +1 may have been missed.", "With the Fermi level at the valence-band top, the formation energy is 2.52 eV at a charge of +2. By these runs that charge is never stable, and in a larger cell the defect may not keep it.", "With the Fermi level less than 0.37 eV below the conduction-band bottom its energy is below zero, so it would form until it had pushed the Fermi level back.", "At a charge of +1, where it isn't stable, the last carriers may be the band's own, which only so small a cell holds near the defect.", "The chemical potentials rest on energies at 0 K in r²SCAN+rVV10, by our DFT code, of the elements, the host and any competing phases, each relaxed within its symmetry and searched for lower magnetic states in small cells. Those phases were picked from lists of known and predicted crystals by earlier calculations and learned potentials' estimates, so one may have been missed. Unmeasured cells that seem to be only the host with a little of the guest weren't counted.", "The formation energy depends only on the difference between the two chemical potentials, and other pairs may give the same."], "on HSE06": ["Our DFT code then relaxed the perfect cell and six of the defect's structures in HSE06, on the same lattice but without dispersion forces. The perfect cell's atoms moved by up to 0.02 Å, which gained 0.16 eV, and the defect's structures were given the same moves beforehand. The valence-band top and the gap of 1.41 eV are HSE06's by our DFT code for the crystal's own cell, whose atoms were relaxed likewise, but on a k-mesh and with its symmetry kept. That widened the gap by 0.02 eV.", "At each structure's end our DFT code searched for a lower electronic state, with the net spin free. The atoms were held in that search, so it can miss a state that is lower only once they have moved. At a charge of +2 it found a state 0.11 eV lower, with a net moment of 0.0 μB, which isn't counted, since a carrier is in a band or a wide orbital there, which gains too much by exchange with itself in so small a cell.", "With r²SCAN+rVV10, VASP also relaxed the states that are stable or nearly so in a larger supercell, of 114 atoms whose images lie 14.4 Å apart, and corrected them likewise. That changed their energies by −0.01 eV at +1, −0.05 eV at 0, −0.02 eV at −1 and −0.03 eV at −2. In that cell they and the perfect crystal were last relaxed with four k-points in place of one, which by itself changed their energies by up to 0.01 eV, except that a state with a trapped or a widely spread carrier kept one, and takes that change from a state without it. HSE06 wasn't run in that cell, and its energies at those charges are given the same changes. Any other charge takes the change of the nearest one that was repeated.", "As the Fermi level rises through the gap, the defect's charge goes from 0 to −1, then −2. (0/−1) lies 0.20 eV above the valence-band top and 1.21 eV below the conduction-band bottom. (−1/−2) lies 0.54 eV above the valence-band top and 0.87 eV below the conduction-band bottom. No positive state was found to be stable in the gap (though the crossing (+1/0) lies only 0.20 eV inside the valence band).", "Counting from the valence-band top, the study from r²SCAN+rVV10's energies, in HSE06's gap of 1.39 eV on r²SCAN's structure, has (0/−1) at 0.31 eV; (−1/−2) at 0.65 eV.", "At a charge of 0, with two unpaired electrons and 79% of the atoms' spin on four Mo and one Ti, it has 6 Se at 2.52 Å, where Mo had 6 Se at 2.51 Å. At a charge of −1, with one unpaired electron and 71% of the atoms' spin on five Mo and one Ti, it has 6 Se at 2.52 Å, where Mo had 6 Se at 2.51 Å. At a charge of −2, it has 6 Se at 2.52 Å, where Mo had 6 Se at 2.51 Å.", "The defect's own relaxation in HSE06 gained 0.01 eV at +2, 0.01 eV at +1, 0.02 eV at 0, 0.00 eV at −1 and 0.00 eV at −2.", "At a charge of −1 the defect can capture an electron from the conduction-band bottom, which frees 0.87 eV. The atoms then move, by 0.4 amu^½ Å in mass-weighted distance, and give 0.02 eV to phonons, so the emission peaks at 0.85 eV. They relax too little within the cell for the phonons' energy to be told from noise, but by a classical estimate the band is 0.07 eV wide at half its height at 300 K. As it came, that energy is 31 meV, for a Huang–Rhys factor of 0.5, which is only for information. The two states' parabolas cross 10.9 eV up, which is the classical barrier to capture without light. Any error in HSE06's gap passes into these energies. This isn't the light of a transition within Ti's own d or f shells, which wasn't calculated. With so little relaxation the barrier can't be told from noise either. This hybrid's light, as it's calculated here, wasn't checked against measurement.", "Each layer's mean position in its plane was held, since in a supercell one defect can make whole layers slide, as it couldn't in a large crystal. Where Ti has a partly filled d or f shell, its levels are less sure, since its starting structures and spins come from semilocal functionals, and a hybrid too can misplace such a shell. No sure result came of the search for a distortion that traps a hole at a charge of 0, so a lower state at a charge of +1 may have been missed."], "on DD-RSH-CAM": ["Our DFT code then relaxed the perfect cell and seven of the defect's structures in DD-RSH-CAM, on the same lattice but without dispersion forces. The perfect cell's atoms moved by up to 0.02 Å, which gained 0.14 eV, and the defect's structures were given the same moves beforehand. The valence-band top and the gap of 1.38 eV are DD-RSH-CAM's by our DFT code for the crystal's own cell, whose atoms were relaxed likewise, but on a k-mesh and with its symmetry kept. That widened the gap by 0.02 eV. DD-RSH-CAM's share of exact exchange falls from 100% at short range to 8% at long range, which is the inverse of the crystal's electronic permittivity, and is half way between at 0.4 Å. Where a band edge is made of d levels whose shell isn't full, DD-RSH-CAM's gap can be far too wide: by 1 to 3 eV in the monoxides from MnO to NiO (Liu et al., 2020, J. Phys.: Condens. Matter 32, 015502). In our tests it is 0.7 eV too wide in TiO₂, whose shell is empty, and in LiCoO₂, whose cobalt has no moment, it is 6.5 eV where HSE06 gives 4.2.", "At each structure's end our DFT code searched for a lower electronic state, with the net spin free. The atoms were held in that search, so it can miss a state that is lower only once they have moved. At a charge of +2 it found a state 0.07 eV lower, with a net moment of 0.0 μB, which isn't counted, since a carrier is in a band or a wide orbital there, which gains too much by exchange with itself in so small a cell. At a charge of 0 that search didn't finish.", "At a charge of 0 the defect was also relaxed from the structure and spin that it has in HSE06, which gave no clearly lower state that it holds tightly.", "With r²SCAN+rVV10, VASP also relaxed the states that are stable or nearly so in a larger supercell, of 114 atoms whose images lie 14.4 Å apart, and corrected them likewise. That changed their energies by −0.01 eV at +1, −0.05 eV at 0, −0.02 eV at −1 and −0.03 eV at −2. In that cell they and the perfect crystal were last relaxed with four k-points in place of one, which by itself changed their energies by up to 0.01 eV, except that a state with a trapped or a widely spread carrier kept one, and takes that change from a state without it. DD-RSH-CAM wasn't run in that cell, and its energies at those charges are given the same changes. Any other charge takes the change of the nearest one that was repeated.", "As the Fermi level rises through the gap, the defect's charge goes from 0 to −1, then −2. (0/−1) lies 0.20 eV above the valence-band top and 1.18 eV below the conduction-band bottom. (−1/−2) lies 0.57 eV above the valence-band top and 0.82 eV below the conduction-band bottom. No positive state was found to be stable in the gap (though the crossing (+1/0) lies only 0.13 eV inside the valence band).", "Counting from the valence-band top, the study from r²SCAN+rVV10's energies, in HSE06's gap of 1.4 eV, has (0/−1) at 0.31 eV; (−1/−2) at 0.65 eV. That puts (0/−1) 1.09 eV and (−1/−2) 0.74 eV below HSE06's conduction-band bottom.", "At a charge of 0, it has 6 Se at 2.50 to 2.53 Å, where Mo had 6 Se at 2.51 Å. At a charge of −1, with one unpaired electron and 70% of the atoms' spin on five Mo and one Ti, it has 6 Se at 2.52 Å, where Mo had 6 Se at 2.51 Å. At a charge of −2, it has 6 Se at 2.52 Å, where Mo had 6 Se at 2.51 Å.", "The defect's own relaxation in DD-RSH-CAM gained 0.01 eV at +2, 0.01 eV at +1, 0.00 eV at 0, 0.00 eV at −1 and 0.00 eV at −2.", "At a charge of −1 the defect can capture an electron from the conduction-band bottom, which frees 0.82 eV. The atoms then move, by 0.4 amu^½ Å in mass-weighted distance, and give 0.02 eV to phonons, so the emission peaks at 0.80 eV. They relax too little within the cell for the phonons' energy to be told from noise, but by a classical estimate the band is 0.07 eV wide at half its height at 300 K. As it came, that energy is 31 meV, for a Huang–Rhys factor of 0.5, which is only for information. The two states' parabolas cross 9.5 eV up, which is the classical barrier to capture without light. Any error in DD-RSH-CAM's gap passes into these energies. This isn't the light of a transition within Ti's own d or f shells, which wasn't calculated. With so little relaxation the barrier can't be told from noise either. This hybrid's light, as it's calculated here, wasn't checked against measurement.", "Each layer's mean position in its plane was held, since in a supercell one defect can make whole layers slide, as it couldn't in a large crystal. Where Ti has a partly filled d or f shell, its levels are less sure, since its starting structures and spins come from semilocal functionals, and a hybrid too can misplace such a shell. No sure result came of the search for a distortion that traps a hole at a charge of 0, so a lower state at a charge of +1 may have been missed."]}, "run_times": ["HSE06 single point, with a search for lower states, in our DFT code (54 atoms): 570 s on 8 vCPUs (AMD EPYC).", "HSE06 relaxation, with a search for lower states, in our DFT code, 7 runs (54 atoms): 230 to 4,274 s each on 8 vCPUs (AMD EPYC, Intel Xeon).", "HSE06 band edges of the host in our DFT code, 2 runs (6 atoms): 6 to 7 s each on 16 vCPUs (AMD EPYC, Intel Xeon).", "HSE06 relaxation of the host's own cell in our DFT code (6 atoms): 10 s on 8 vCPUs (AMD EPYC).", "DD-RSH-CAM single point, with a search for lower states, in our DFT code (54 atoms): 1,022 s on 8 vCPUs (Intel Xeon).", "DD-RSH-CAM relaxation, with a search for lower states, in our DFT code, 8 runs (54 atoms): 297 to 3,028 s each on 8 vCPUs (AMD EPYC, Intel Xeon).", "DD-RSH-CAM band edges of the host in our DFT code, 2 runs (6 atoms): 10 to 11 s each on 16 vCPUs (Intel Xeon).", "DD-RSH-CAM relaxation of the host's own cell in our DFT code (6 atoms): 13 s on 8 vCPUs (AMD EPYC).", "HSE06 single point, with a search for lower states, in our DFT code (54 atoms): 12 s on one H100.", "DD-RSH-CAM single point, with a search for lower states, in our DFT code (54 atoms): 13 s on one H100.", "HSE06 single point of a reference in our DFT code, 2 runs (1 to 2 atoms): 11 to 21 s each on 8 vCPUs (AMD EPYC).", "r²SCAN+rVV10 single point, with a search for lower states, in our DFT code, 4 runs (54 atoms): 124 to 752 s each on 8 vCPUs (AMD EPYC, Intel Xeon).", "r²SCAN+rVV10 single point of a reference in our DFT code, 2 runs (1 to 2 atoms): 4 to 7 s each on 8 vCPUs (AMD EPYC).", "G₀W₀ of the host in our DFT code (6 atoms): 16 s on 16 vCPUs (AMD EPYC).", "G₀W₀ of a doped supercell in our DFT code, 2 runs (54 atoms): 123 to 232 s each on 16 vCPUs (Intel Xeon)."]}